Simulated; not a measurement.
{"formula": "K3NiPd2O6", "space_group": "C2/m", "property": "relaxed structure and formation energy", "method": {"name": "r²SCAN+U (U = 2.4 eV on Ni)", "program": "dft", "known_error": "On oxides and halides with a U in our tests, it missed measured formation enthalpies by 0.03 eV per atom and volumes by 1% on average. Its competing phases and elements may have used any of our builds. Put on one zero, their energies agreed within 0.13 meV per atom in nine of ten, but about one magnetic run in fifty ended in another state."}, "notes": ["A learned potential took the relaxation's first steps, and DFT finished it. No distortion of lower symmetry was looked for, except any that an order of spins or orbitals brings, so the crystal may be unstable against one.", "The hull is built from a list of measured and predicted phases of these elements, in the same method. Most of those were relaxed by a learned potential and then loosely by DFT, which in a few left the potential's cell as it was.", "The energies of the metals with a U, and of O₂, F₂ and Cl₂, each have a shift that is fitted to measured formation enthalpies.", "A label such as K1 counts that element's sites, in the structure's order.", "The formation energy is relative to bcc K, Ni's fitted energy, fcc Pd (ferromagnetic in r²SCAN, unlike the real metal; the moments lower that metal by about 10 meV per Pd atom) and O₂'s fitted energy.", "Our list of phases has no other structure of this formula, so none was compared.", "In our tests on oxides of divalent Mn or Ni, the gap in r²SCAN with a U was mostly too narrow, by up to 1.8 eV.", "r²SCAN+U can choose the wrong magnetic order, or give one to a crystal that really has none."], "caution": "Some of these results are doubtful; see the notes after them.", "values": {"formation_energy_eV_per_atom": -1.142, "energy_above_hull_meV_per_atom": 57, "band_gap_eV": 0.09, "gap_is_direct": true, "least_direct_gap_eV": 0.09, "density_g_per_cm3": 5.24, "volume_Å3_per_atom": 12.8, "magnetic_order": "ferromagnetic", "kind_of_order_is_decided_in_this_method": false, "net_moment_μB_per_formula_unit": 3.0, "dimensions_of_bonding": 3, "is_polar": false, "nearest_neighbours_Å": {"Pd–O": 2.04, "Ni–O": 2.09, "K–O": 2.61}, "neighbours": {"K1": "6 O (2 at 2.61 and 4 at 2.64 Å)", "K2": "6 O (4 at 2.64 and 2 at 2.66 Å)", "Ni": "6 O (2 at 2.09 and 4 at 2.14 Å) [NiO₆ octahedron, angles 80 to 100°]", "Pd": "6 O (2 at 2.04, 2 at 2.10 and 2 at 2.12 Å) [PdO₆ octahedron, angles 78 to 100°]", "O1": "1 Ni at 2.09 Å, 2 Pd at 2.10 Å and 3 K (1 at 2.61 and 2 at 2.66 Å)", "O2": "2 Pd at 2.04 and 2.12 Å, 1 Ni at 2.14 Å and 3 K at 2.64 Å"}, "shortest_distances_of_other_pairs_Å": {"K–K": 3.15, "Pd–Pd": 3.16, "Ni–Pd": 3.17, "K–Ni": 3.42, "K–Pd": 3.42}, "lowest_mixture_of_other_formulas": [{"formula": "K2NiPd2O6", "space_group": "C2/m", "share_of_atoms": 0.55, "formation_energy_eV_per_atom": -1.152, "structure_is_by_analogy": true}, {"formula": "K3Pd2O4", "space_group": "Cmcm", "share_of_atoms": 0.3, "formation_energy_eV_per_atom": -1.224, "structure_is_from": "the Materials Project"}, {"formula": "K3Ni2O4", "space_group": "P2_1/m", "share_of_atoms": 0.15, "formation_energy_eV_per_atom": -1.326, "structure_is_from": "the Materials Project"}], "energy_above_that_mixture_meV_per_atom": 57}, "structure": {"cell": {"a": 5.437, "b": 9.739, "c": 6.077, "beta": 107.27}, "sites": [["K", "2a", 0, 0, 0], ["K", "4g", 0, 0.3358, 0], ["Ni", "2d", 0, 0.5, 0.5], ["Pd", "4h", 0, 0.1675, 0.5], ["O", "4i", 0.2187, 0, 0.6707], ["O", "8j", 0.2328, 0.3325, 0.6749]], "relaxed_in": "r²SCAN+U (U = 2.4 eV on Ni)", "before_relaxation": {"source": "a calculated one from the Alexandria database", "space_group": "C2/m", "cell": {"a": 5.561, "b": 9.856, "c": 6.136, "beta": 107.51}, "sites": [["K", "2a", 0, 0, 0], ["K", "4g", 0, 0.3348, 0], ["Ni", "2d", 0, 0.5, 0.5], ["Pd", "4h", 0, 0.1671, 0.5], ["O", "4i", 0.2201, 0, 0.6716], ["O", "8j", 0.2306, 0.3323, 0.674]]}}, "notes_on_the_results": {"notes": ["Another state ties with parallel spins, which are shown by convention.", "Through its 6 O, Ni shares edges with 6 Pd. Through its 6 O, Pd shares edges with 3 Ni and 3 Pd. That count leaves out K.", "The magnetic order is undecided, since the lowest states are too close to rank with confidence.", "Occupations of the d shells' natural orbitals, out of 1 for each spin, with U = 2.4 eV on Ni: Ni, majority 1.00 × 4, 0.99 and minority 0.99 × 3, 0.16, 0.14.", "The electrons with a U may settle in several states, and this is the lowest that a search found in this cell.", "The band gap is direct, at the zone-boundary point k = (0.5, 0.5, 0). Both edges of the gap belong to the majority spin. Here k is in the reciprocal axes of the conventional cell."]}, "run_times": {"relaxation_and_ground_state": ["The learned potential PET-OMat, first guess at the structure, which DFT may not use (12 atoms): 7 s on 4 vCPUs (AMD EPYC).", "r²SCAN+U single point, 9 runs (12 atoms): from 11 s (40 k-points, spin-polarised, light settings) to 50 s (120 k-points, spin-polarised, light settings) on 4 vCPUs (Intel Xeon), summing to 3.6 min.", "r²SCAN+U single point, 19 runs (spin-polarised): from 8 s (12 atoms, 160 k-points, light settings) to 54 s (24 atoms, 324 k-points) on 16 vCPUs, summing to 6.9 min.", "r²SCAN+U search for the lowest filling of the orbitals, 2 runs (12 atoms, 3×3×3 k-mesh, spin-polarised, light settings): 17 to 29 s each on 4 vCPUs (Intel Xeon).", "r²SCAN+U relaxation, 2 runs (12 atoms, spin-polarised): 47 s (648 k-points, 6 steps) and 63 s (294 k-points, 12 steps) on 16 vCPUs (Intel Xeon).", "r²SCAN+U single point with band energies, 2 runs (12 atoms, 648 k-points, spin-polarised): 49 s (bands at 8 k-points) and 72 s (bands at 231 k-points) on 16 vCPUs (Intel Xeon).", "Together these used 3.2 vCPU-hours."]}}